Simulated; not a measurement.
{"property": "formation energy of a vacancy, by several methods", "host": "La2O3", "host_structure": "hexagonal", "defect": "neutral vacancy of O, on that one of its 2 unlike sites whose bonds in r²SCAN's perfect crystal are about La 2.37, La 2.37, La 2.37, La 2.45 Å", "charge": 0, "unpaired_electrons": 0, "definition": "The energy to take one atom of O out of the crystal and into half a free O₂ molecule in its triplet, which each method calculates in a box of 11 Å at Γ, with no empirical correction. The vacancy was relaxed from one slightly shaken start, and no other form or spin was sought. The neutral state needn't be the stable one.", "in_every_method": "The structures are r²SCAN's, in fixed supercells on the host's r²SCAN lattice, and the other methods' values are at those. A method shares the doubts of those that it builds on. There is no zero-point, thermal or spin–orbit term, and the two functionals have no added dispersion term. The values are for supercells with no spin polarisation, and a state with opposite moments on two parts of the defect can be lower.", "check_against_measurements": "The measured energies are few and unsure, and were converted to these references. Those of O vacancies are in MgO, SrO, BaO, Cu₂O and ThO₂, where ThO₂'s is of an ionised vacancy, and the methods agree far better with each other than with MgO's, BaO's and ThO₂'s. Those of F centres are in CsCl, CsBr and CsI.", "methods": [{"method": "r²SCAN", "program": "dft", "how": "Plane-wave PAW DFT at 520 eV, in 240 sites. The structures were relaxed with Γ alone, and the value is from single points with one mean-value k-point.", "known_error": "It missed 5 measured O vacancies by 0.98 eV on average (at worst 1.89 too low), and 3 F centres by 0.27.", "formation_energy_eV": 6.91}, {"method": "HSE06", "program": "dft", "how": "r²SCAN's value, plus the change from r²SCAN to HSE06 in self-consistent single points, in 90 sites at 520 eV with 2×2×2 k-points.", "known_error": "It missed 5 measured O vacancies by 1.25 eV on average (at worst 2.31 too low), and 3 F centres by 0.53.", "formation_energy_eV": 6.66}, {"method": "RPA+ on r²SCAN's orbitals", "program": "dft", "how": "r²SCAN's value, plus the change from r²SCAN to exact exchange with random-phase correlation and a local short-range correction, evaluated once on r²SCAN's orbitals. That is for the whole cell of 90 sites at 500 eV, without the cores' correlation, at the one k-point (½, ½, 0).", "known_error": "It missed 5 measured O vacancies by 0.90 eV on average (at worst 1.82 too low), and 3 F centres by 0.13.", "formation_energy_eV": 6.91, "each_run_with_its_scf": ["33.1 minutes on 32 vCPUs, with 26 GiB", "37.9 minutes on 32 vCPUs, with 26 GiB", "0.5 minutes on 32 vCPUs, with 3 GiB"]}, {"method": "RPA+ on HSE06's orbitals", "program": "dft", "how": "HSE06's value, plus the change from HSE06 to exact exchange with random-phase correlation and a local short-range correction, evaluated once on HSE06's orbitals. That is for the whole cell of 90 sites at 500 eV, without the cores' correlation, at the one k-point (½, ½, 0).", "known_error": "It missed 5 measured O vacancies by 0.86 eV on average (at worst 1.76 too low), and 3 F centres by 0.12.", "formation_energy_eV": 6.9, "each_run_with_its_scf": ["44.4 minutes on 32 vCPUs, with 42 GiB", "41.9 minutes on 32 vCPUs, with 42 GiB", "1.1 minutes on 32 vCPUs, with 3 GiB"]}, {"method": "CCSD(T) embedded in RPA+", "program": "dft", "how": "The value in RPA+ on HSE06's orbitals, plus the change when coupled cluster with singles, doubles and perturbative triples replaces it for 64 electrons on and around 4 O and 4 La in the perfect crystal, and for the same region with its defect, in the same cell and at the same k-point. It keeps about 8 to 11 virtual natural orbitals for each occupied one, with an MP2 correction for more. The rest of the crystal stays in RPA+. The molecule is wholly in CCSD(T).", "known_error": "It missed 5 measured O vacancies by 0.84 eV on average (at worst 1.71 too low), and 3 F centres by 0.05. More virtual orbitals raised MgO's by 0.03 eV, but a Schottky pair's in NaCl by 0.27. No larger region was tried, and it could move a value by tenths of an eV.", "formation_energy_eV": 7.11, "each_run_with_its_scf_and_rpa": ["90.5 minutes on 32 vCPUs, with 42 GiB", "86.1 minutes on 32 vCPUs, with 42 GiB", "1.1 minutes on 32 vCPUs, with 3 GiB", "3.3 minutes on 32 vCPUs, with 8 GiB"]}], "warnings_in_those_runs": {"correlation_precision": "With these settings, the correlated method runs partly below double precision."}, "structures": {"about": "r²SCAN's places in the smaller cell, in Å, of the atoms near the change, in the perfect crystal and then with each defect. A star marks CCSD(T)'s region.", "unit_cell_ang": [[3.936, 0.0, 0.0], [-1.968, 3.408, 0.0], [0.0, 0.0, 6.124]], "supercell_ang": [[-5.904, 10.225, 0.0], [-5.904, -10.225, 0.0], [0.0, 6.817, 12.248]], "atoms": ["O* 0.00 0.00 0.00 → absent", "La* -1.97 -1.14 0.66 → -2.01 -1.16 0.66", "La* 1.97 -1.14 0.66 → 2.02 -1.16 0.66", "La* 0.00 2.27 0.66 → 0.00 2.33 0.66", "La* 0.00 0.00 -2.45 → 0.00 0.00 -2.55", "O* -1.97 -1.14 -1.79 → -1.92 -1.11 -1.73", "O* 1.97 -1.14 -1.79 → 1.92 -1.11 -1.73", "O* 0.00 2.27 -1.79 → 0.00 2.22 -1.73", "O 1.97 1.14 2.17 → 2.02 1.16 2.17", "O 0.00 -2.27 2.17 → 0.01 -2.33 2.17", "O -1.97 1.14 2.17 → -2.02 1.17 2.18"]}, "run_times": ["r²SCAN relaxation of the crystal, in the DFT code (5 atoms): 18 s on 16 vCPUs (AMD EPYC).", "r²SCAN relaxation, in the DFT code, 3 runs (2 to 239 atoms): 8 to 163 s each on 16 vCPUs (AMD EPYC).", "r²SCAN single point, in the DFT code, 5 runs (2 to 240 atoms): 11 to 123 s each on 16 vCPUs (AMD EPYC).", "HSE06 single point, in the DFT code, 3 runs (2 to 90 atoms): 15 to 220 s each on 16 vCPUs (AMD EPYC).", "RPA+ single point on r²SCAN's orbitals, in the DFT code, 2 runs (89 to 90 atoms): 1,986 to 2,275 s each on 32 vCPUs (AMD EPYC).", "RPA+ single point, in the DFT code, 2 runs (2 atoms): 34 to 67 s each on 32 vCPUs (Intel Xeon).", "RPA+ single point on HSE06's orbitals, in the DFT code, 2 runs (89 to 90 atoms): 2,514 to 2,664 s each on 32 vCPUs (AMD EPYC).", "CCSD(T) within RPA+ single point on HSE06's orbitals, in the DFT code, 2 runs (89 to 90 atoms): 5,170 to 5,430 s each on 32 vCPUs (AMD EPYC).", "CCSD(T) within RPA+ single point, in the DFT code (2 atoms): 201 s on 32 vCPUs (Intel Xeon)."]}